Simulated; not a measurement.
{"formula": "Sr3MnRuO7", "space_group": "I4mm", "property": "magnetic moments under pressure", "method": {"name": "r²SCAN+U (U = 1.7 eV on Mn), from cells of slightly less and more volume with the shape and atoms relaxed, at 0 K", "program": "dft", "known_error": "In our tests of r²SCAN on three strongly magnetic metals, the net moment's fall with pressure was within 12% of the measured one in two of them, but three times too small in YFe₂, and in 29 crystals whose d ln m/d ln V was 1 or more, another meta-GGA found no magnetic order in half, and typically differed by a factor of two in the rest."}, "notes": ["The remaining notes are on the crystal's structure and ground state.", "r²SCAN+U can choose the wrong magnetic order, or give one to a crystal that really has none."], "caution": "Some of these results are doubtful; see the notes after them.", "structure": {"cell": {"a": 3.928, "c": 20.036}, "sites": [["Sr", "2a", 0, 0, 0], ["Sr", "2a", 0, 0, 0.1739], ["Sr", "2a", 0, 0, 0.3656], ["Mn", "2a", 0, 0, 0.581], ["Ru", "2a", 0, 0, 0.7764], ["O", "2a", 0, 0, 0.4866], ["O", "2a", 0, 0, 0.6807], ["O", "2a", 0, 0, 0.8744], ["O", "4b", 0, 0.5, 0.085], ["O", "4b", 0, 0.5, 0.2777]], "relaxed_in": "r²SCAN+U (U = 1.7 eV on Mn)", "starting_structure": "a calculated one from the Materials Project"}, "values": {"log_moment_slope_with_log_volume": null, "hydrostatic_bulk_modulus_GPa": 133}, "ground_state": {"method": "r²SCAN+U", "program": "dft", "energy_above_hull_meV_per_atom": 10, "magnetic_order": "antiferromagnetic", "kind_of_order_is_decided_in_this_method": false}, "notes_on_the_results": {"notes": ["With 2% less and more volume (steps of 0.02 in ln V), and the shape and atoms relaxed, in the same magnetic order, the pressure changes by +2.60 and −2.71 GPa, which is a bulk modulus of 133 GPa. Each 1% of volume changes a by 0.37% and c by 0.26%.", "The integral of the spin density's size, which is 0.54 μB per atom, changes by −2.21% when squeezed and by +0.97% when stretched. Those make no single slope, as where the spin state changes. The squeezed side alone gives a d ln m/d ln V of 1.11 and the stretched side 0.49, and neither counts as a result.", "The remaining notes are on the crystal's structure and ground state.", "The magnetic order is undecided, since the lowest states are too close to rank with confidence.", "The crystal comes out as a metal with its U, which suits insulators: a U favours moments, and an order of charges or orbitals that would open a gap can be missed.", "The ground state leaves out spin–orbit coupling, which is strong on Ru, and can change or remove the moments, and with them the order and any gap."]}, "run_times": {"this_property": ["r²SCAN+U relaxation in a fixed cell, 7 runs (24 atoms, 324 k-points, spin-polarised): from 58 s (4 steps) to 96 s (6 steps) on 16 vCPUs (AMD EPYC), summing to 9.4 min."]}}